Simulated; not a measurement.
{"formula": "Cr2MnCo", "space_group": "P4mm", "property": "electric field gradients and quadrupole couplings", "method": {"name": "r²SCAN", "program": "dft", "known_error": "In our tests on 74 crystals, none a known magnet or with a U, 83 quadrupole couplings lay typically 10% from the measured ones, but small ones can be far off, and in four salts with nearly degenerate d orbitals Fe's Mössbauer splittings were mostly 1.6 to 3 times too large."}, "notes": ["The gradients are for atoms at rest. Vzz is the tensor's principal value of largest size. A coupling is the size of eQVzz/h, for the isotope's tabulated quadrupole moment Q (Stone, IAEA, INDC(NDS)-0833, 2021). A site's number counts its element's sites in the structure's order.", "The gradients are those of the magnetic state, whose order, uneven filling of the orbitals or slight distortion can give a site a gradient or an asymmetry that the structure's symmetry forbids. Where it makes a site's atoms differ, the largest is given. An NQR line leaves out the hyperfine field of that order, which would split it.", "The remaining notes are on the crystal's structure and ground state.", "r²SCAN puts the magnetic metals Cr, Fe and Co too low in energy beside many of their compounds, so one that has been made can seem unstable, most of all where that element is among its competing phases.", "r²SCAN can give a metal moments that are too large, or that the real one lacks, and can choose the wrong order.", "r²SCAN's large moments on Cr made several metals' volumes over 5% too large in our tests."], "caution": "Some of these results are doubtful; see the notes after them.", "structure": {"cell": {"a": 2.938, "c": 5.753}, "sites": [["Cr", "1a", 0, 0, 0], ["Cr", "1b", 0.5, 0.5, 0.2595], ["Mn", "1a", 0, 0, 0.5216], ["Co", "1b", 0.5, 0.5, 0.767]], "relaxed_in": "r²SCAN", "starting_structure": "a calculated one from the Alexandria database"}, "values": {"sites": {"Cr1": {"Vzz_1e21_V_per_m2": 0.54, "asymmetry": 0.0, "isotope": "53Cr", "quadrupole_coupling_size_MHz": 1.96, "highest_NQR_line_MHz": 0.982}, "Cr2": {"Vzz_1e21_V_per_m2": -0.8, "asymmetry": 0.0, "isotope": "53Cr", "quadrupole_coupling_size_MHz": 2.91, "highest_NQR_line_MHz": 1.45}, "Mn": {"Vzz_1e21_V_per_m2": -0.81, "asymmetry": 0.0, "isotope": "55Mn", "quadrupole_coupling_size_MHz": 6.43, "highest_NQR_line_MHz": 1.93}, "Co": {"Vzz_1e21_V_per_m2": 0.93, "asymmetry": 0.0, "Vzz_axis": "along c", "isotope": "59Co", "quadrupole_coupling_size_MHz": 9.45, "highest_NQR_line_MHz": 2.03}}}, "ground_state": {"method": "r²SCAN", "program": "dft", "energy_above_hull_meV_per_atom": 93, "magnetic_order": "ferrimagnetic"}, "notes_on_the_results": {"notes": ["By Löwdin's projections, Co's d orbitals hold 7.82 electrons, and dxy + dx²−y² − (dxz + dyz)/2 − dz² is +0.01, with z along the axis of Vzz. These counts move charge from anions to cations, so they compare only between sites with like neighbours, and to about 0.03 electron. A positive imbalance makes Vzz more positive, but uneven p orbitals, which aren't counted, often outweigh it.", "At Cr1, Cr2 and Mn, a coarser mesh of k-points may change the gradient by up to a quarter, or by 0.04 × 10²¹ V/m² where it is small."]}, "run_times": {"this_property": ["r²SCAN single point with electric field gradients, 2 runs (4 atoms, spin-polarised): 62 s (7,938 k-points) and 3.6 min (20,384 k-points) on 16 vCPUs (Intel Xeon).", "r²SCAN single point (4 atoms, 4,096 k-points, spin-polarised): 2.9 min on 4 vCPUs (Intel Xeon).", "Together these used 85 vCPU-minutes."]}}